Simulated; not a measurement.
{"formula": "CaLa2YBi4", "space_group": "P2/m", "property": "optical response and colour of a metal", "method": {"name": "r²SCAN+rVV10", "program": "dft", "known_error": "In our tests on 21 metals, its reflectance near 633 nm missed the measured one by 4 percentage points in the median, but by 19 to 28 in copper, TiN and AuAl₂, and in an earlier test by 38 in VN."}, "notes": ["The spectrum is that of independent particles, without local fields or spin–orbit coupling. The free electrons' damping isn't calculated, but taken as 0.1 eV. The transitions between bands are smeared by 0.1 eV, and their lifetimes, which would smooth peaks and dips, are left out.", "A reflectance is a flat surface's at normal incidence, and the colour is that of its mirror reflection in daylight. They and ε are means over polarisations. The film is free-standing and has that mean ε, and the sunlight is AM1.5G. The sphere is far smaller than the wavelength, and a value for a range is a mean over photon energy. The dip is the lowest clear local minimum from 390 to 750 nm, and its place is only rough.", "r²SCAN+rVV10 misplaces the f levels of La, so the transitions from or to them are unreliable.", "The lowest plasmon is taken as the first energy at which ε₁ rises through zero with an ε₂ under 2, or under 5 if that zero is sharp. The strongest peak of energy loss can lie far higher. Over 8 eV ε₁ often grazes zero, so the plasmon can be many eV wide, and another zero could have counted. Its energy hasn't been tested against measurement."], "structure": {"cell": {"a": 7.872, "b": 4.618, "c": 8.032, "beta": 109.72}, "sites": [["Ca", "1a", 0, 0, 0], ["La", "1e", 0.5, 0.5, 0], ["La", "1g", 0.5, 0, 0.5], ["Y", "1f", 0, 0.5, 0.5], ["Bi", "2m", 0.2391, 0, 0.7428], ["Bi", "2n", 0.2417, 0.5, 0.2515]], "relaxed_in": "r²SCAN+rVV10", "starting_structure": "a calculated one from the Alexandria database"}, "values": {"unscreened_plasma_energy_of_free_electrons_eV": 2.58, "least_unscreened_plasma_energy_over_polarisations_eV": 2.42, "polarisation_of_plasmon_and_onset": "in the direction in which the crystal conducts best", "lowest_plasmon_eV": 12.69, "interband_onset_eV": null, "reflectance_percent": {"450 nm": 35, "550 nm": 30, "633 nm": 33, "650 nm": 33}, "permittivity_at_633_nm": {"ε1": 5.4, "ε2": 8.2}, "dip_in_reflectance": {"wavelength_nm": 520, "reflectance_percent": 29}, "interband_ε2": {"0.5 eV": 15, "0.75 eV": 19, "1 eV": 16, "1.25 eV": 13, "1.5 eV": 10, "2 eV": 8.2, "3 eV": 10, "5 eV": 10}, "colour_CIELAB": {"L*": 63, "a*": 5, "b*": -4, "C*": 7}, "sunlight_absorbed_by_an_opaque_piece_percent": 61, "daylight_through_a_10_nm_film_percent": 48, "width_of_hyperbolic_range_eV": 0.0, "absorption_of_a_small_sphere_in_water_um2_per_um3": {"400 to 700 nm": 13, "700 to 1350 nm": 8.9}, "mean_interband_ε2_from_800_to_2500_nm": 16}, "ground_state": {"method": "r²SCAN+rVV10", "program": "dft", "energy_above_hull_meV_per_atom": 55, "magnetic_order": "none"}, "notes_on_the_results": {"notes": ["The free electrons' plasma energy is 2.58 eV (2.7 at 8° from a, 2.6 along b and 2.4 nearly perpendicular to the ab plane). The plasmon is given for light polarised in the direction in which the crystal conducts best. That polarisation's ε₁ first rises through zero at 0.49 eV, but with an ε₂ of 15 that is too damped to count as a plasmon. The lowest zero that is sharp, or has little loss, is the plasmon at 12.69 eV.", "Up to 8 eV, the mean ε₂ of the transitions between bands has local peaks of 21 at 0.7 eV and 11 at 4.1 eV. For light polarised in the direction in which the crystal conducts best, the ε₂ of the transitions between bands is already over 1 at 0.3 eV, the lowest energy that is looked at, so no onset is given. A clear window, in which it stays under 1 just above the plasmon, is looked for only where the plasmon lies under 5 eV.", "Between 0.5 and 5 eV, a small sphere of it in water absorbs with its most prominent peak at 2.20 eV, where its cross-section for each volume is 14 μm² per μm³ and ε is 3.6 + 6.6i for the polarisation that absorbs most. By 5 eV that cross-section has risen further, to 47. The sphere's plasmon needs ε₁ near −3.5 and a small ε₂.", "From 4.91 eV to 5.11 eV, ε₁ is negative for one polarisation and positive for another, and that is the widest of several such stretches. But to count as hyperbolic it has to be larger in size than ε₂ in both, and no such range is 0.05 eV wide. Within that stretch it comes nearest at 4.98 eV, where ε is −0.66 + 10i along b and 0.54 + 9.8i at 11° from a."]}, "run_times": {"this_property": ["r²SCAN+rVV10 single point with independent-particle optics (8 atoms, 240 k-points, 120-point k-mesh for the optics, 160 bands, k·p interpolation between the k-points): 22 s on 16 vCPUs (AMD EPYC)."]}}